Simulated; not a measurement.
{"formula": "Au6ZnAl2", "space_group": "Fmmm", "property": "electric field gradients and quadrupole couplings", "method": {"name": "r²SCAN", "program": "dft", "known_error": "These runs use's own PAW data, which differ from the ground state's."}, "notes": ["The gradients are for atoms at rest. Vzz is the tensor's principal value of largest size. A coupling is the size of eQVzz/h, for the isotope's tabulated quadrupole moment Q (Stone, IAEA, INDC(NDS)-0833, 2021). A site's number counts its element's sites in the structure's order.", "Spin–orbit coupling is left out, which can move the gradients at and beside Au. In our tests it moved some heavy elements' by next to nothing, and Bi's in Bi₂Se₃ by over half."], "caution": "Some of these results are doubtful; see the notes after them.", "structure": {"cell": {"a": 4.239, "b": 10.958, "c": 12.729}, "sites": [["Au", "8h", 0, 0.3452, 0], ["Au", "16m", 0, 0.1498, 0.1687], ["Zn", "4a", 0, 0, 0], ["Al", "8i", 0, 0, 0.3368]], "relaxed_in": "r²SCAN", "starting_structure": "a calculated one from the Alexandria database"}, "values": {"sites": {"Au1": {"Vzz_1e21_V_per_m2": 5.0, "asymmetry": 0.61, "Vzz_axis": "along b", "isotope": "197Au", "quadrupole_coupling_size_MHz": 66.2, "highest_NQR_line_MHz": 35.1}, "Au2": {"Vzz_1e21_V_per_m2": 6.63, "asymmetry": 0.2, "Vzz_axis": "along b", "isotope": "197Au", "quadrupole_coupling_size_MHz": 87.6, "highest_NQR_line_MHz": 44.1}, "Zn": {"Vzz_1e21_V_per_m2": -0.82, "asymmetry": 0.43, "isotope": "67Zn", "quadrupole_coupling_size_MHz": 2.42, "highest_NQR_line_MHz": 0.702}, "Al": {"Vzz_1e21_V_per_m2": -0.57, "asymmetry": 0.27, "isotope": "27Al", "quadrupole_coupling_size_MHz": 2.03, "highest_NQR_line_MHz": 0.601}}}, "ground_state": {"method": "r²SCAN", "program": "dft", "energy_above_hull_meV_per_atom": 27, "magnetic_order": "none"}, "notes_on_the_results": {"notes": ["At Au1, a coarser mesh of k-points changes the gradient by 9%.", "At Au2, a coarser mesh of k-points changes the gradient by 7%.", "By Löwdin's projections in the DFT code, Au1's d orbitals hold 9.72 electrons, and dxy + dx²−y² − (dxz + dyz)/2 − dz² is 0.00, with z along the axis of Vzz; Au2's d orbitals hold 9.69 electrons, and dxy + dx²−y² − (dxz + dyz)/2 − dz² is 0.00, with z along the axis of Vzz. These counts move charge from anions to cations, so they compare only between sites with like neighbours, and to about 0.03 electron. A positive imbalance makes Vzz more positive, but uneven p orbitals, which aren't counted, often outweigh it.", "The gradient at Au1 and Au2 is less sure than the known error says. Those of linear gold(I) were 11 to 38% too small, and those of square-planar gold(III) up to 1.9 mm/s off, most of all where the measured one is near zero.", "At Zn and Al, a coarser mesh of k-points may change the gradient by up to a quarter, or by 0.04 × 10²¹ V/m² where it is small.", "The remaining notes are on the crystal's structure and ground state.", "The crystal's relaxation began in space group P-1 with 9 atoms in the primitive cell, and ended within 0.03 Å of the higher symmetry of space group Fmmm.", "Started from a learned potential's guess instead, DFT relaxes the crystal into another form, with space group P-1 and 16.48 Å³ per atom, which is 14 meV per atom lower, and which the energy above the hull doesn't count."]}, "run_times": {"this_property": ["r²SCAN single point with electric field gradients (9 atoms, 2,926 k-points): 41 s on 16 vCPUs (AMD EPYC).", "r²SCAN single point with electric field gradients on a coarser k-mesh as a check (9 atoms, 1,485 k-points): 72 s on 16 vCPUs (Intel Xeon).", "r²SCAN single point (9 atoms, 660 k-points): 25 s on 16 vCPUs (AMD EPYC).", "Together these used 37 vCPU-minutes."]}}